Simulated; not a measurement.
{"formula": "SrAcGa3", "space_group": "Cmcm", "property": "Bader charges", "method": {"name": "r²SCAN, with Bader's analysis of the density", "program": "our DFT code", "known_error": "In our tests on over 100 crystals, our DFT code's and VASP's mean charges of an element differed by 0.01 e in the median, and by about 0.3 e at most, in perchlorates, where our DFT code's match a calculation with all the electrons."}, "notes": ["Sites are numbered by element in the order of the structure's list, and are given only where an element's atoms differ by 0.05 e or more.", "A Bader charge is not an oxidation state: in a salt it's usually smaller, and in an alloy it also counts how the atoms share the space.", "Our own script averages the atoms' charges, and gives any maximum of the density on a bond between two like atoms of a non-metal or metalloid to those atoms.", "Electrons between the atoms, as in an electride, count as an atom's unless the density has a maximum there.", "The values leave out spin–orbit coupling."], "values": {"mean_charges_e": {"Sr": 1.31, "Ac": 1.6, "Ga": -0.97}, "charges_of_unlike_sites_e": {"Ga1": -1.26, "Ga2": -0.82, "Ga3": -0.83}, "mean_basin_volumes_Å3": {"Sr": 23.1, "Ac": 28.2, "Ga": 29.7}}, "structure": {"cell": {"a": 4.695, "b": 27.298, "c": 4.382}, "sites": [["Sr", "4c", 0, 0.2022, 0.25], ["Ac", "4c", 0, 0.9305, 0.25], ["Ga", "4c", 0, 0.3343, 0.25], ["Ga", "4c", 0, 0.5235, 0.25], ["Ga", "4c", 0, 0.6162, 0.25]], "relaxed_in": "r²SCAN", "starting_structure": "a calculated one from the Alexandria database"}, "ground_state": {"method": "r²SCAN", "program": "our DFT code", "energy_above_hull_meV_per_atom": 4, "magnetic_order": "none"}, "run_times": {"this_property": ["Our DFT code, r²SCAN single point with Bader charges (10 atoms, 336 k-points): 82 s on 4 vCPUs (Intel Xeon)."]}}